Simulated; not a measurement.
{"formula": "BiCl", "space_group": "C2/m", "property": "refractive index and optical absorption", "method": {"name": "r²SCAN with spin–orbit coupling, by independent particles, without excitons, local fields or phonons", "program": "dft"}, "notes": ["Optical spectrum by independent particles, in the DFT code with r²SCAN and spin–orbit coupling, on the structure that r²SCAN+rVV10 relaxed, without excitons, local fields or phonons. Each transition is smeared by 0.1 eV, which limits how well an onset is placed.", "The remaining notes are on the crystal's structure and ground state.", "The ground state's two gaps alone don't show whether spin–orbit coupling has inverted the bands.", "Without spin–orbit coupling, the gap in r²SCAN+rVV10 of a compound of Pb, Bi or Po can be far wider than the real one, as it is in PbTe and Bi₂Te₃.", "With spin–orbit coupling a gap in r²SCAN+rVV10 is usually too narrow, unless the bands are inverted, so it needn't be nearer the real one than the gap without."], "caution": "Some of these results are doubtful; see the notes after them.", "structure": {"cell": {"a": 12.751, "b": 4.16, "c": 9.965, "beta": 109.32}, "sites": [["Bi", "4i", 0.1636, 0, 0.4921], ["Bi", "4i", 0.2213, 0, 0.8143], ["Cl", "4i", 0.127, 0, 0.134], ["Cl", "4i", 0.432, 0, 0.233]], "relaxed_in": "r²SCAN+rVV10", "starting_structure": "a guess, made by putting other elements into another crystal's structure, and relaxing or resizing it with learned potentials"}, "values": {"refractive_index_at_589_nm": null, "onset_of_direct_absorption_at_1_per_μm_eV": null}, "ground_state": {"method": "r²SCAN+rVV10", "program": "dft", "energy_above_hull_meV_per_atom": 40, "magnetic_order": "none"}, "notes_on_the_results": {"notes": ["Since the spectrum couldn't be moved to HSE06's gap, none of the figures in these notes is given as a value.", "The coupling has inverted r²SCAN's bands, as their symmetry shows, so the gap has closed and opened again. A shift would move such a gap the wrong way. So the spectrum isn't moved to HSE06's gap. r²SCAN's least direct gap is 0.08 eV with the coupling and 0.84 without, and its band gap 0.07 and 0.75.", "Averaged over polarisations, absorption reaches 1 per μm (10⁴ cm⁻¹) at 0.08 eV, which is 0.01 eV above the band gap of 0.07 eV, and 10 per μm at 1.28 eV. At 589 nm (2.10 eV) it is 16 per μm.", "Some polarisation reaches 1 per μm at 0.08 eV, and at 0.56 eV all of them do, a spread of 0.48 eV. The first polarisation lies along b and the last at 40° from c, 90° apart.", "Up to 7 eV, the mean ε₂, smoothed by 0.1 eV, has peaks of 19 at 0.2 eV, 7.0 at 3.2 eV and 8.2 at 4.2 eV.", "With the ions held, the mean permittivity is 51.71 in the static limit, for a long-wave index of 7.19 and a birefringence of 7.047. At 589 nm the mean refractive index is 2.90 (2.76 at 10° from c, 2.77 at 30° from a and 3.20 along b), with a birefringence of 0.447. That photon's energy lies above the direct gap, so the index there is the real part of a complex one, and can change fast with the wavelength. The mean index rises by 0.0675 from 656 to 486 nm, for an Abbe number of 28.1, which doesn't count, since the crystal absorbs at or near those wavelengths.", "Sunlight (AM1.5G) offers 69.0 mA/cm² above the band gap of 0.07 eV, of which a film 500 nm thick on a mirror, with no reflection at its front, absorbs 68.9. With only the radiative loss of a perfect absorber with that gap, the film's efficiency would be 0.1%.", "Without the coupling, by the same functional and shift, absorption would reach 1 per μm at 0.88 eV, which is 0.13 eV above its band gap of 0.75 eV; the spread between polarisations would be 0.49 eV; at 589 nm the absorption would be 19 per μm and the index 3.35; the film's efficiency would be 21.8%.", "Local fields would lower the index and the absorption most for light polarised perpendicular to its chains. With the coupling the unshifted direct gap is under 0.15 eV. In this sum one k-point at so narrow a gap stands for its whole cell of the mesh, or is missed, so the absorption near the edge and the permittivity can be out several times over.", "The remaining notes are on the crystal's structure and ground state.", "The crystal's relaxation moved far from the starting structure.", "Another structure of this formula, one built by analogy with a form of BiBr, in space group C2/m too but with its atoms arranged differently, lies 8 meV per atom below the crystal."], "on_the_method": {"known_error": "Our tests don't cover a spectrum that fails its checks."}}, "run_times": {"this_property": ["r²SCAN single point, 2 runs (8 atoms): 8 s (36 k-points) and 20 s (150 k-points) on 4 vCPUs (Intel Xeon).", "r²SCAN single point with band energies (8 atoms, 120 k-points, bands at 169 k-points): 14 s on 16 vCPUs (Intel Xeon).", "r²SCAN single point with band energies, 3 runs (8 atoms, 120 k-points): from 21 s (bands at 10 k-points) to 26 s (bands at 21 k-points) on 4 vCPUs (Intel Xeon), summing to 69 s.", "HSE06 single point with band energies (8 atoms, 81 k-points, bands at 6 k-points): 17 s on 16 vCPUs (AMD EPYC).", "r²SCAN+SOC single point with band energies (8 atoms, 81 k-points, with a search for the band edges over many further k-points): 21 s on 16 vCPUs (Intel Xeon).", "r²SCAN+SOC ground state and band symmetries (8 atoms, 144 k-points): 34 s on 16 vCPUs (AMD EPYC).", "r²SCAN+SOC single point with independent-particle optics (8 atoms, 225 k-points, 1,800-point k-mesh for the optics, 176 bands): 9.8 min on 16 vCPUs (Intel Xeon).", "r²SCAN single point with independent-particle optics (8 atoms, 225 k-points, 1,800-point k-mesh for the optics, 88 bands): 62 s on 16 vCPUs (Intel Xeon).", "r²SCAN single point with independent-particle optics (8 atoms, 144 k-points, 88 bands, k·p interpolation between the k-points): 87 s on 4 vCPUs (Intel Xeon).", "Together these used 3.5 vCPU-hours."]}}